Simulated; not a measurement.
{"property": "energy of a planar fault", "host": "ZnTe", "host_structure": "zinc-blende", "fault": "intrinsic stacking fault on (1 1 1)", "condition": "−2% of biaxial strain", "series": ["The intrinsic stacking fault on (1 1 1) in zinc-blende ZnTe, by biaxial strain"], "definition": "The energy is the excess over the perfect crystal, for each unit of the fault's area. The strain lies in the fault's plane, and the crystal is free along the normal.", "method": "r²SCAN, with plane waves and PAW, in a periodic cell of 28 atoms with no vacuum, and one fault in its 50 Å. The stacking defines the structure, so none was searched for. The atoms and the cell relaxed along the normal, keeping the threefold symmetry. The plane waves faded out smoothly about a cutoff of 360 eV, with Gaussian smearing of 0.01 eV, and energies are taken to zero width. It was relaxed on 6×6×1 k-points, and its energy is on 11×11×1. The DFT code's search for lower electronic states ran on each final structure, and included magnetic ones. HSE06, PBEsol and LDA repeated it as single points on r²SCAN's structures, at 300, 300 and 300 eV. The structures were scaled by 0.992 for PBEsol and 0.981 for LDA, which brings the pure host to that functional's own volume. HSE06 took the coarser mesh, and its energies add r²SCAN's change from that to the finer one. TASK gave band edges alone. There is no spin–orbit coupling, and no vibration or temperature. Neighbours are listed out to 3.23 Å, or to 1.22 times the nearest one's distance if that is more.", "known_errors": "Against measured intrinsic, I2 and single Shockley faults in 20 semiconductors, the median error was 10% (6 mJ/m²) in r²SCAN, 11% in HSE06, 18% in PBEsol and 29% in LDA. r²SCAN missed by a factor of 1.7 to 4.6 in ZnO, where it was low, and in GaN, InN, BeO, ZnS and ZnSe, where it was high. Other stackings' energies weren't checked. Cells half as long again moved 14 faults' energies by 1.2 mJ/m² (0.5%) on average, and at most by 9 (2.5%). The effect of strain or of carriers hasn't been checked against measurements.", "fault_energy_mJ_per_m2": {"r2SCAN": 15.6, "HSE06": 12.2, "PBEsol": 14.5, "LDA": 15.2}, "agreement": "The methods agree on the sign. They span 3.4, or 24% of their mean size.", "band_edges": {"about": "These are one-electron levels of the repeated cell, with no exciton. Each shift is from the perfect crystal's edge, aligned by the atoms' potentials midway between faults, and a narrowing over the gap means that the bands overlap. r²SCAN looked for the edges at the crystal's valleys and along lines of the plane's zone, and the other functionals took its best k-points, which are in the cell's first two reciprocal vectors. A share is a level's within 4 Å of a fault's middle, where 14% of the atoms lie. A level that the fault binds weakly or repels depends on the faults' spacing, and on the field that their steps of potential leave between them. A shift away from the gap comes from the repetition, and a lone fault has none. Against 12 measured falls of an exciton's energy at stacking faults, HSE06's narrowing had a median error of 23% (0.03 eV). It was within 15% for six of seven faults in 4H-SiC and 78% too large for the (4,1) fault, and 31 to 52% too small in GaN, ZnO and GaAs. Other boundaries' levels weren't checked. Cells half as long again moved five narrowings by 0.02 eV (14%) on average, and more than doubled 3C-SiC's, which is polar.", "HSE06": {"perfect_gap_eV": 2.285, "narrowing_eV": 0.004, "last_filled_level": {"shift_eV": 0.009, "share_near_a_fault": 0.23, "k_in_the_plane": [0.0, 0.0]}, "first_empty_level": {"shift_eV": 0.005, "share_near_a_fault": 0.13, "k_in_the_plane": [0.0, 0.0]}}, "r2SCAN": {"perfect_gap_eV": 1.837, "narrowing_eV": 0.002, "last_filled_level": {"shift_eV": 0.008, "share_near_a_fault": 0.22, "k_in_the_plane": [0.0, 0.0]}, "first_empty_level": {"shift_eV": 0.006, "share_near_a_fault": 0.12, "k_in_the_plane": [0.0, 0.0]}}, "TASK": {"perfect_gap_eV": 2.694, "narrowing_eV": 0.001, "last_filled_level": {"shift_eV": 0.006, "share_near_a_fault": 0.21, "k_in_the_plane": [0.0, 0.0]}, "first_empty_level": {"shift_eV": 0.006, "share_near_a_fault": 0.12, "k_in_the_plane": [0.0, 0.0]}}, "agreement_on_the_narrowing": "Every method is within 0.01 of zero."}, "rise_in_an_electron's_potential_energy_across_the_fault_towards_the_cation_face_eV": {"r2SCAN": -0.025, "HSE06": -0.02, "PBEsol": -0.029, "LDA": -0.035}, "at_the_fault_r2SCAN": {"energy_for_each_cell_of_the_plane_meV": 15.2, "area_of_that_cell_ang2": 15.55, "on_the_coarser_mesh_mJ_per_m2": 15.4, "expansion_along_the_normal_ang": 0.024, "layers_by_cubic_or_hexagonal_stacking": "cccccchhcccccc", "nearest_inequivalent_atoms": [{"element": "Te", "height_ang": -4.05, "stacking": "cubic", "neighbours_ang": "3 Zn at 2.619, 1 Zn at 2.640", "bader_charge_e": -0.6}, {"element": "Zn", "height_ang": -3.12, "stacking": "hexagonal", "neighbours_ang": "3 Te at 2.619, 1 Te at 2.648", "bader_charge_e": 0.6}, {"element": "Te", "height_ang": -0.47, "stacking": "hexagonal", "neighbours_ang": "3 Zn at 2.620, 1 Zn at 2.648", "bader_charge_e": -0.6}, {"element": "Zn", "height_ang": 0.47, "stacking": "hexagonal", "neighbours_ang": "3 Te at 2.620, 1 Te at 2.646", "bader_charge_e": 0.6}, {"element": "Te", "height_ang": 3.12, "stacking": "hexagonal", "neighbours_ang": "3 Zn at 2.619, 1 Zn at 2.646", "bader_charge_e": -0.6}, {"element": "Zn", "height_ang": 4.05, "stacking": "cubic", "neighbours_ang": "3 Te at 2.619, 1 Te at 2.638", "bader_charge_e": 0.6}]}, "perfect_crystal_r2SCAN": {"space_group": "F-43m (216)", "unstrained_cell_to_which_the_indices_refer": {"a_ang": 6.114, "b_ang": 6.114, "c_ang": 6.114, "alpha": 90.0, "beta": 90.0, "gamma": 90.0}, "bulk_modulus_at_fixed_shape_and_sites_GPa": 50, "unstrained_gap_eV": 1.8, "stress_xx_yy_zz_GPa_tension_positive": [-2.3, -2.3, 0.0], "atoms": [{"element": "Te", "neighbours_ang": "3 Zn at 2.618, 1 Zn at 2.641", "bader_charge_e": -0.6}, {"element": "Zn", "neighbours_ang": "3 Te at 2.618, 1 Te at 2.641", "bader_charge_e": 0.6}]}, "structure_r2SCAN": {"space_group": "P3m1 (156)", "cell_ang": [[4.237, 0.0, 0.0], [2.118, 3.669, 0.0], [0.0, 0.0, 50.031]], "atoms_ang": ["Zn 0.000 0.000 -0.012", "Te 0.000 0.000 2.628", "Zn 4.237 2.446 3.560", "Te 4.237 2.446 6.200", "Zn 2.118 1.223 7.132", "Te 2.118 1.223 9.772", "Zn 0.000 0.000 10.704", "Te 0.000 0.000 13.344", "Zn 4.237 2.446 14.276", "Te 4.237 2.446 16.916", "Zn 2.118 1.223 17.848", "Te 2.118 1.223 20.488", "Zn 0.000 0.000 21.423", "Te 0.000 0.000 24.070", "Zn 2.118 1.223 25.008", "Te 2.118 1.223 27.654", "Zn 0.000 0.000 28.589", "Te 0.000 0.000 31.228", "Zn 4.237 2.446 32.159", "Te 4.237 2.446 34.799", "Zn 2.118 1.223 35.731", "Te 2.118 1.223 38.371", "Zn 0.000 0.000 39.303", "Te 0.000 0.000 41.943", "Zn 4.237 2.446 42.875", "Te 4.237 2.446 45.516", "Zn 2.118 1.223 46.447", "Te 2.118 1.223 49.088"]}, "run_times": ["r²SCAN relaxation of the perfect crystal, in the DFT code (2 atoms): 9 s on 8 vCPUs (AMD EPYC).", "r²SCAN relaxation of a fault, with single points of it and of the perfect crystal, in the DFT code (28 atoms): 278 s on 16 vCPUs (AMD EPYC 9755).", "HSE06 single points on r²SCAN's structures, in the DFT code (28 atoms): 500 s on 16 vCPUs (Intel Xeon).", "PBEsol search for the perfect crystal's volume, in the DFT code (2 atoms): 5 s on 8 vCPUs (AMD EPYC).", "PBEsol single points on r²SCAN's structures, in the DFT code (28 atoms): 57 s on 16 vCPUs (AMD EPYC).", "LDA search for the perfect crystal's volume, in the DFT code (2 atoms): 3 s on 8 vCPUs (AMD EPYC).", "LDA single points on r²SCAN's structures, in the DFT code (28 atoms): 55 s on 16 vCPUs (AMD EPYC).", "TASK single points on r²SCAN's structures, in the DFT code (28 atoms): 173 s on 16 vCPUs (AMD EPYC)."]}